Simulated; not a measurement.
{"formula": "MgNb5Rh6", "space_group": "P2/m", "property": "relaxed structure and formation energy", "method": {"name": "r²SCAN", "program": "dft", "known_error": "On alloys and other crystals with few anions or none in our tests, it missed measured formation enthalpies by 0.05 eV per atom and volumes by 1.5% on average. Its competing phases and elements may have used any of our builds. Put on one zero, their energies agreed within 0.13 meV per atom in nine of ten, but about one magnetic run in fifty ended in another state."}, "notes": ["A learned potential took the relaxation's first steps, and DFT finished it. No distortion of lower symmetry was looked for, except any that an order of spins or orbitals brings, so the crystal may be unstable against one.", "The hull is built from a list of measured and predicted phases of these elements, in the same method. Most of those were relaxed by a learned potential and then loosely by DFT, which in a few left the potential's cell as it was.", "In our tests the cohesive energies of 22 transition metals missed by 0.4 eV per atom on average, and a compound carries its elements' errors in proportion.", "The states at the Fermi level are averaged over about 0.1 eV.", "A label such as Nb1 counts that element's sites, in the structure's order.", "The formation energy is relative to hcp Mg, bcc Nb and fcc Rh.", "Our list of phases has no other structure of this formula, so none was compared."], "caution": "Some of these results are doubtful; see the notes after them.", "structure": {"cell": {"a": 4.764, "b": 5.748, "c": 7.183, "beta": 107.63}, "sites": [["Mg", "1a", 0, 0, 0], ["Nb", "1b", 0, 0.5, 0], ["Nb", "2m", 0.2656, 0, 0.6632], ["Nb", "2n", 0.266, 0.5, 0.6488], ["Rh", "2j", 0.5, 0.2533, 0], ["Rh", "4o", 0.2364, 0.2492, 0.3227]], "relaxed_in": "r²SCAN", "before_relaxation": {"source": "a calculated one from the Alexandria database", "space_group": "P2/m", "cell": {"a": 4.833, "b": 5.765, "c": 7.178, "beta": 106.57}, "sites": [["Mg", "1a", 0, 0, 0], ["Nb", "1b", 0, 0.5, 0], ["Nb", "2m", 0.262, 0, 0.6648], ["Nb", "2n", 0.2629, 0.5, 0.6539], ["Rh", "2j", 0.5, 0.2523, 0], ["Rh", "4o", 0.2411, 0.2489, 0.3265]]}}, "values": {"formation_energy_eV_per_atom": -0.435, "energy_above_hull_meV_per_atom": 55, "cohesive_energy_eV_per_atom": 5.98, "band_gap_eV": 0.0, "states_at_fermi_level_per_eV_per_atom": 0.68, "unenhanced_sommerfeld_coefficient_mJ_per_K2_per_mol_of_atoms": 1.59, "density_g_per_cm3": 9.8, "volume_Å3_per_atom": 15.62, "magnetic_order": "antiferromagnetic", "kind_of_order_is_decided_in_this_method": true, "net_moment_μB_per_formula_unit": 0.0, "dimensions_of_bonding": 3, "is_polar": false, "nearest_neighbours_Å": {"Mg–Rh": 2.67, "Nb–Rh": 2.67}, "neighbours": {"Mg": "8 Rh (4 at 2.67 and 4 at 2.79 Å) and 4 Nb (2 at 2.87 and 2 at 3.05 Å) [cuboctahedron]", "Nb1": "8 Rh (4 at 2.67 and 4 at 2.77 Å), 2 Mg at 2.87 Å and 2 Nb at 3.15 Å [cuboctahedron]", "Nb2": "8 Rh (4 at 2.75, 2 at 2.80 and 2 at 2.82 Å), 3 Nb at 2.88 Å and 1 Mg at 3.05 Å [anticuboctahedron]", "Nb3": "8 Rh at 2.72 to 2.85 Å and 4 Nb (1 at 2.78, 2 at 2.88 and 1 at 3.15 Å)", "Rh1": "6 Nb (2 at 2.75, 2 at 2.77 and 2 at 2.81 Å), 2 Mg at 2.79 Å and 4 Rh (1 at 2.84, 1 at 2.91 and 2 at 2.95 Å) [cuboctahedron]", "Rh2": "1 Mg at 2.67 Å, 7 Nb at 2.67 to 2.85 Å and 4 Rh at 2.86 to 2.99 Å [anticuboctahedron]"}, "lowest_mixture_of_other_formulas": [{"formula": "Nb2Rh", "space_group": "P4_2/mnm", "share_of_atoms": 0.45, "formation_energy_eV_per_atom": -0.365, "structure_is_from": "Alexandria"}, {"formula": "NbRh3", "space_group": "P6_3/mmc", "share_of_atoms": 0.3, "formation_energy_eV_per_atom": -0.582, "structure_is_from": "the Materials Project"}, {"formula": "Mg2NbRh3", "space_group": "P-3m1", "share_of_atoms": 0.25, "formation_energy_eV_per_atom": -0.604, "structure_is_by_analogy": true}], "energy_above_that_mixture_meV_per_atom": 55}, "notes_on_the_results": {"notes": ["DFT often gives a metal weak moments that the real one lacks, so this one's may not be real."]}, "run_times": {"relaxation_and_ground_state": ["The learned potential PET-MAD, first guess at the structure, which DFT may not use (12 atoms): 14 s on 4 vCPUs (Intel Xeon).", "r²SCAN single point, 3 runs (12 atoms): from 19 s (48 k-points, spin-polarised) to 30 s (180 k-points, light settings) on 4 vCPUs (Intel Xeon), summing to 74 s.", "r²SCAN single point, 25 runs: from 6 s (12 atoms, 180 k-points, spin-polarised, light settings) to 2.9 min (24 atoms, 100 k-points, spin-polarised, light settings) on 16 vCPUs, summing to 12 min.", "r²SCAN relaxation, 5 runs: from 11 s (12 atoms, 200 k-points, 7 steps) to 91 s (24 atoms, 240 k-points, spin-polarised, 6 steps) on 16 vCPUs (AMD EPYC), summing to 3.1 min.", "r²SCAN single point with band energies (24 atoms, 240 k-points, bands at 198 k-points, spin-polarised): 89 s on 16 vCPUs (AMD EPYC).", "Together these used 4.6 vCPU-hours."]}}